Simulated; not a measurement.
{"formula": "HgCd2SeS2", "space_group": "Cmc2_1", "property": "point defect", "of": {"defect": "Se on S's site"}, "method": {"name": "r²SCAN+rVV10 supercell at one k-point, searched from several starting structures in PBEsol, corrected for its size, and set against HSE06's band edges", "program": "VASP 6.6.1, with our DFT code for the band edges and the permittivity, and pydefect 0.10.1 for the correction"}, "notes": ["Charges from +2 to −2 were calculated, in a supercell of 48 atoms whose images lie 10.0 Å apart. There, at one mean-value k-point, away from Γ, VASP relaxed 17 defect structures with PBEsol, and then, with r²SCAN+rVV10, the best at each charge that the defect held. A relaxation stops, often at its first step in the second functional, once it is predicted to gain under 4 meV more in the first or 8 meV in the second, and that gain is counted. One that runs out of steps may have up to 50 meV left. The size correction (after Kumagai and Oba) uses a static permittivity of 11.2 to 13.3 by axis.", "An electron that might trap itself beside it wasn't sought. Only the nearest neighbours are listed, so longer bonds may be left out.", "The remaining notes are on the crystal's structure and ground state.", "Without spin–orbit coupling, a narrow gap in r²SCAN+rVV10 of a compound of Sb, Te, Hg or Tl can be too wide as well as too narrow."], "structure": {"cell": {"a": 12.623, "b": 7.278, "c": 6.87}, "sites": [["Hg", "4a", 0, 0.1774, 0], ["Cd", "8b", 0.1722, 0.3383, 0.4831], ["Se", "4a", 0, 0.1718, 0.6115], ["S", "8b", 0.1696, 0.3363, 0.114]], "relaxed_in": "r²SCAN+rVV10", "starting_structure": "a calculated one from the Alexandria database"}, "values": {"host_band_gap_eV": 1.39, "stable_charges": [0], "transition_levels": [], "formation_energy_with_fermi_level_at_valence_band_top_eV": {"+2": 0.63, "0": 0.03}, "formation_energy_with_fermi_level_in_mid_gap_eV": 0.03, "growth_for_these_energies": {"favours_the_defect": "most", "chemical_potentials_from_elements_at_0_K_eV": {"Se": -0.51, "S": -0.63}, "in_equilibrium_with": ["the phases into which the crystal would decompose, in its place", "solid CdS from the Materials Project", "solid CdSe from the Materials Project"]}, "opposite_growth": {"chemical_potentials_from_elements_at_0_K_eV": {"Se": -0.02, "S": 0.0}, "in_equilibrium_with": ["the phases into which the crystal would decompose, in its place", "solid HgSe from the Materials Project", "solid HgS from the Materials Project"], "adds_to_formation_energy_eV": 0.14}}, "ground_state": {"method": "r²SCAN+rVV10", "program": "our DFT code", "energy_above_hull_meV_per_atom": 29, "magnetic_order": "none"}, "notes_on_the_results": {"notes": ["Aligned by the mean electrostatic potential, HSE06's valence-band top lies 0.32 eV below r²SCAN+rVV10's, and its conduction-band bottom 0.27 eV above r²SCAN+rVV10's, whose gap is 0.80 eV with the supercell's settings. These values leave out spin–orbit coupling, which narrows the ground state's gap by 0.03 eV. Unless it is said below, a deep level stays put while those edges move, so its depth changes by that edge's shift.", "The defect is neutral at every Fermi level, with no level in the gap. No positive state was found to be stable in the gap (though the crossing (+2/0) lies only 0.30 eV inside the valence band).", "At a charge of 0, it has 3 Cd at 2.62 Å and 1 Hg at 2.65 Å, where S had 3 Cd at 2.53 Å and 1 Hg at 2.56 Å.", "At a charge of +2 it or the atoms near it can rearrange, but the best such structure that was found misses being stable by 0.60 eV where it comes nearest: it has 1 S at 2.29 Å and 2 Cd at 2.73 to 2.79 Å, where S had 3 Cd at 2.53 Å and 1 Hg at 2.56 Å (of which 1 Hg is now 2.81 Å away and 1 Cd is now 3.81 Å away), and lies 0.9 Å off the site, and one S atom has moved 1.0 Å towards the defect's site.", "These energies put the crystal 29 meV per atom above its competing phases of other formulas, which is within the functional's error, so it is taken as level with them, which narrows the chemical potentials' range or fixes them."], "on_the_method": {"known_error": "This sort of defect wasn't checked systematically, but donors' levels deeper than 0.1 eV were 0.4 eV from measured ones on average, and anion vacancies' 0.6 eV; formation energies were 0.5 eV off for Schottky and Frenkel pairs, nearly all in halides, and a like calculation of neutral oxygen vacancies was 0.8 eV off."}}, "run_times": {"this_property": ["Our DFT code, r²SCAN single point, 2 runs (12 atoms): 14 s (36 k-points) and 27 s (120 k-points) on 4 vCPUs (AMD EPYC).", "Our DFT code, r²SCAN single point with band energies (12 atoms, 72 k-points, bands at 84 k-points): 18 s on 16 vCPUs (AMD EPYC).", "Our DFT code, r²SCAN single point with band energies (12 atoms, 72 k-points, bands at 4 k-points): 24 s on 4 vCPUs (AMD EPYC).", "Our DFT code, HSE06 single point (12 atoms, 60 k-points): 1.8 min on 16 vCPUs (AMD EPYC).", "Our DFT code, r²SCAN single point with band energies (12 atoms, 64 k-points, bands at 4 k-points): 17 s on 4 vCPUs (AMD EPYC).", "Our DFT code, r²SCAN DFPT Γ-point phonons, permittivity and Born charges with their ground state (12 atoms, 72 k-points, further k-points of its own for the field's response): 1.8 min on 16 vCPUs (AMD EPYC).", "pydefect, finite-size charge corrections, 14 runs: 2 s each on 4 vCPUs (Intel Xeon), summing to 28 s.", "Its runs, timed or not, include those on the perfect crystal, and any on an element, but not those behind its hull of competing phases."]}}